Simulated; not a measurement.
{"formula": "Sr3Po2Se", "space_group": "P-3m1", "property": "refractive index and optical absorption", "method": {"name": "r²SCAN with spin–orbit coupling, by independent particles, with the shift that would give HSE06's gap without the coupling, and without excitons, local fields or phonons", "program": "dft", "known_error": "In our tests it missed 15 measured gaps of compounds of Tl, Pb or Bi by 0.4 eV on average, mostly too low, and eight refractive indices were 4% too high."}, "notes": ["Each transition is smeared by 0.1 eV, which limits how well an onset is placed.", "The remaining notes are on the crystal's structure and ground state.", "Nearly all the compounds of Po from which the hull is built are copies of like elements' compounds, so a missing competing phase is likelier than usual.", "Without spin–orbit coupling, the gap in r²SCAN+rVV10 of a compound of Pb, Bi or Po can be far wider than the real one, as it is in PbTe and Bi₂Te₃.", "With spin–orbit coupling a gap in r²SCAN+rVV10 is usually too narrow, so it needn't be nearer the real one than the gap without."], "caution": "Some of these results are doubtful; see the notes after them.", "structure": {"cell": {"a": 4.672, "c": 11.507}, "sites": [["Sr", "1a", 0, 0, 0], ["Sr", "2d", "1/3", "2/3", 0.3511], ["Po", "2d", "1/3", "2/3", 0.8247], ["Se", "1b", 0, 0, 0.5]], "relaxed_in": "r²SCAN+rVV10", "starting_structure": "a guess, made by putting other elements into another crystal's structure, with its cell estimated from like compounds, by learned potentials and a fit to DFT's volumes"}, "values": {"refractive_index_at_long_wavelengths": 2.49, "electronic_permittivity": 6.19, "refractive_index_at_589_nm": 2.92, "refractive_index_at_589_nm_by_polarisation": {"across c": 2.9, "along c": 2.95}, "birefringence_at_long_wavelengths": 0.014, "birefringence_at_589_nm": 0.044, "abbe_number": null, "onset_of_direct_absorption_at_1_per_μm_eV": 2.08, "onset_above_band_gap_eV": 0.63, "onset_of_direct_absorption_at_10_per_μm_eV": 2.5, "direct_absorption_at_589_nm_per_μm": 1.2, "efficiency_of_an_ideal_solar_cell_0.5_μm_thick_by_direct_absorption_percent": 15.6}, "ground_state": {"method": "r²SCAN+rVV10", "program": "dft", "energy_above_hull_meV_per_atom": 26, "magnetic_order": "none"}, "notes_on_the_results": {"notes": ["Every transition is moved up by 0.07 eV, which without the coupling would make the least direct gap 2.49 eV, as in HSE06. The coupling narrows r²SCAN's least direct gap by 0.69 eV, to 1.73 eV, which the shift makes 1.80 eV. It narrows r²SCAN's band gap by 0.71 eV, and the same change turns the 2.16 eV in HSE06 into 1.45 eV.", "The absorption at 589 nm is rough: near that height above the edge, a sum on this k-mesh without the coupling is up to 60% off the converged absorption. The absorption that is given below without the coupling is the converged one.", "Some polarisation reaches 1 per μm at 2.03 eV, and at 2.13 eV all of them do, a spread of 0.10 eV. By axis, it is first reached at 2.03 eV across c and 2.13 eV along c.", "Up to 9 eV, the mean ε₂, smoothed by 0.1 eV, has peaks of 7.8 at 4.7 eV and 7.8 at 5.5 eV.", "Light of 589 nm lies above the direct gap, so the index there is the real part of a complex one, which we haven't tested and which can change fast with the wavelength. The mean index rises by 0.2184 from 656 to 486 nm, for an Abbe number of 8.8, which doesn't count, since the crystal absorbs at or near those wavelengths.", "Sunlight (AM1.5G) offers 30.8 mA/cm² above the band gap of 1.45 eV, of which a film 500 nm thick on a mirror, with no reflection at its front, absorbs 14.9 by direct transitions. With only the radiative loss of a perfect absorber with that gap, a film's efficiency would be 15.6%. With so indirect a gap a real film also absorbs with a phonon's help, as silicon does, and could be far more efficient.", "Without the coupling, by the same functional and shift, absorption would reach 1 per μm at 2.59 eV, which is 0.43 eV above its band gap of 2.16 eV; the spread between polarisations would be 0.26 eV; the index at 589 nm would be 2.69; a film's efficiency would be 9.2%."]}, "run_times": {"this_property": ["r²SCAN single point, 2 runs (6 atoms): 10 s (50 k-points) and 21 s (243 k-points) on 4 vCPUs (Intel Xeon).", "r²SCAN single point with band energies, 2 runs (6 atoms, 50 k-points): 13 s (bands at 19 k-points) and 19 s (bands at 52 k-points) on 4 vCPUs (Intel Xeon).", "HSE06 single point with band energies (6 atoms, 50 k-points, bands at 1 k-point): 21 s on 16 vCPUs (Intel Xeon).", "r²SCAN+SOC single point with band energies (6 atoms, 50 k-points, with a search for the band edges over many further k-points): 2.3 min on 16 vCPUs (Intel Xeon).", "r²SCAN+SOC single point with independent-particle optics (6 atoms, 144 k-points, 9,216-point k-mesh for the optics, 106 empty bands): 46 min on 32 vCPUs (Intel Xeon).", "r²SCAN single point with independent-particle optics (6 atoms, 144 k-points, 9,216-point k-mesh for the optics, 53 empty bands): 5.6 min on 16 vCPUs (Intel Xeon).", "r²SCAN single point with independent-particle optics (6 atoms, 72 k-points, 53 empty bands, k·p interpolation between the k-points): 7.2 min on 4 vCPUs (Intel Xeon).", "Together these used 27 vCPU-hours."]}}